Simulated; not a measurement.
{"formula": "Rh5Ir4Cu", "space_group": "P4/mmm", "property": "electric field gradients and quadrupole couplings", "method": {"name": "r²SCAN", "program": "dft", "known_error": "These runs use's own PAW data, which differ from the ground state's."}, "notes": ["The gradients are for atoms at rest. Vzz is the tensor's principal value of largest size. A coupling is the size of eQVzz/h, for the isotope's tabulated quadrupole moment Q (Stone, IAEA, INDC(NDS)-0833, 2021). A site's number counts its element's sites in the structure's order.", "Spin–orbit coupling is left out, which can move the gradients at and beside Ir. In our tests it moved some heavy elements' by next to nothing, and Bi's in Bi₂Se₃ by over half."], "caution": "Some of these results are doubtful; see the notes after them.", "structure": {"cell": {"a": 2.7, "c": 18.821}, "sites": [["Rh", "1a", 0, 0, 0], ["Rh", "2g", 0, 0, 0.2037], ["Rh", "2g", 0, 0, 0.4042], ["Ir", "2h", 0.5, 0.5, 0.1014], ["Ir", "2h", 0.5, 0.5, 0.3059], ["Cu", "1d", 0.5, 0.5, 0.5]], "relaxed_in": "r²SCAN", "starting_structure": "a calculated one from the Alexandria database"}, "values": {"sites": {"Rh1": {"Vzz_1e21_V_per_m2": -0.39, "asymmetry": 0.0}, "Rh2": {"Vzz_1e21_V_per_m2": -0.51, "asymmetry": 0.0}, "Rh3": {"Vzz_1e21_V_per_m2": 0.79, "asymmetry": 0.0}, "Ir1": {"Vzz_1e21_V_per_m2": 2.33, "asymmetry": 0.0, "Vzz_axis": "along c", "isotope": "191Ir", "quadrupole_coupling_size_MHz": 46.0, "highest_NQR_line_MHz": 23.0}, "Ir2": {"Vzz_1e21_V_per_m2": -1.01, "asymmetry": 0.0, "Vzz_axis": "along c", "isotope": "191Ir", "quadrupole_coupling_size_MHz": 19.8, "highest_NQR_line_MHz": 9.92}, "Cu": {"Vzz_1e21_V_per_m2": 0.69, "asymmetry": 0.0, "isotope": "63Cu", "quadrupole_coupling_size_MHz": 3.69, "highest_NQR_line_MHz": 1.85}}}, "ground_state": {"method": "r²SCAN", "program": "dft", "energy_above_hull_meV_per_atom": 23, "magnetic_order": "none"}, "notes_on_the_results": {"notes": ["By Löwdin's projections in the DFT code, Ir1's d orbitals hold 7.85 electrons, and dxy + dx²−y² − (dxz + dyz)/2 − dz² is −0.03, with z along the axis of Vzz; Ir2's d orbitals hold 7.82 electrons, and dxy + dx²−y² − (dxz + dyz)/2 − dz² is −0.04, with z along the axis of Vzz. These counts move charge from anions to cations, so they compare only between sites with like neighbours, and to about 0.03 electron. A positive imbalance makes Vzz more positive, but uneven p orbitals, which aren't counted, often outweigh it.", "The gradient at Ir1 and Ir2 is less sure than the known error says.", "At Rh1, Rh2, Rh3 and Cu, a coarser mesh of k-points may change the gradient by up to a quarter, or by 0.04 × 10²¹ V/m² where it is small."]}, "run_times": {"this_property": ["r²SCAN single point with electric field gradients (10 atoms, 2,646 k-points): 3.2 min on 4 vCPUs (Intel Xeon).", "r²SCAN single point with electric field gradients on a coarser k-mesh as a check (10 atoms, 1,352 k-points): 40 s on 4 vCPUs (Intel Xeon).", "r²SCAN single point (10 atoms, 676 k-points): 61 s on 4 vCPUs (Intel Xeon).", "Together these used 19 vCPU-minutes."]}}